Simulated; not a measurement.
{"formula": "HfTi3Sb2As2", "space_group": "P3m1", "property": "plasma frequency and Fermi velocity", "method": {"name": "r²SCAN", "program": "The DFT code and BoltzTraP2 26.3.1", "known_error": "In our tests on 28 metals, its plasma frequencies missed the measured ones by 13% in the median and were mostly too high, most of all in the magnets Fe and FeSn, at 1.7 and 2.6 times the measured."}, "notes": ["BoltzTraP2 interpolated the bands from 3074 irreducible k-points. The sums over the Fermi surface are at 300 K, without spin–orbit coupling. The plasma frequency is Drude's, unscreened. All electrons are taken to have one mean free path λ, which isn't calculated. Correlations that make electrons heavier are left out."], "structure": {"cell": {"a": 3.79, "c": 12.717}, "sites": [["Hf", "1a", 0, 0, 0], ["Ti", "1a", 0, 0, 0.2913], ["Ti", "1b", "1/3", "2/3", 0.4984], ["Ti", "1b", "1/3", "2/3", 0.78], ["Sb", "1a", 0, 0, 0.6393], ["Sb", "1b", "1/3", "2/3", 0.1514], ["As", "1c", "2/3", "1/3", 0.3949], ["As", "1c", "2/3", "1/3", 0.8827]], "relaxed_in": "r²SCAN", "starting_structure": "a calculated one from the Open Quantum Materials Database"}, "values": {"plasma_frequency_eV": 2.16, "rms_fermi_velocity_1e5_m_per_s": 3.01, "resistivity_times_mean_free_path_1e-16_ohm_m2": 34.5, "lowest_plasma_frequency_eV": 1.81, "highest_plasma_frequency_eV": 2.32, "resistivity_times_mean_free_path_along_best_axis_1e-16_ohm_m2": 30.0, "resistivity_times_mean_free_path_along_worst_axis_1e-16_ohm_m2": 49.2}, "ground_state": {"method": "r²SCAN", "program": "dft", "energy_above_hull_meV_per_atom": 2, "magnetic_order": "none"}, "notes_on_the_results": {"notes": ["The plasma frequency is 2.32 eV in the ab plane and 1.81 along c, with a root mean square of 2.16. On their own k-mesh, these sums have 0.39 states per eV and atom at the Fermi level.", "The resistivity times λ is 30.0 × 10⁻¹⁶ Ω m² in the ab plane and 49.2 along c, with a harmonic mean of 34.5."]}, "run_times": {"this_property": ["r²SCAN single point with band energies (8 atoms, 324 k-points, bands at 69 k-points): 29 s on 4 vCPUs (AMD EPYC).", "r²SCAN single point with band energies, 9 runs (8 atoms, 324 k-points): from 14 s (bands at 180 k-points) to 60 s (bands at 1,537 k-points) on 16 vCPUs (AMD EPYC), summing to 4.7 min.", "BoltzTraP2, band interpolation and Boltzmann transport, 5 runs (8 atoms, 8 bands): from 4 s (180 irreducible k-points) to 57 s (3,074 irreducible k-points) on 4 vCPUs (AMD EPYC), summing to 84 s.", "Together these used 83 vCPU-minutes."]}}